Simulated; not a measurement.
{"formula": "GaNbVO6", "space_group": "P4_2nm", "property": "magnetic ordering temperature, exchange couplings and magnons", "method": {"name": "r²SCAN+U (U = 1 eV on V) fit to collinear orders' energies, with a classical Monte Carlo", "program": "The DFT code and UppASD 6.0.2", "known_error": "On oxides and fluorides with a U it was mostly too low, and came within a quarter of the measured ordering temperature for 7 of 9 in our first test but only 1 of 11 in a second, where it gave 0.1 to 2 times the measured one, and it was far too high for a ferromagnetic iodide."}, "notes": ["The couplings are from the energies of collinear orders, with the relaxed crystal held. 14 runs were made, in cells of up to 36 atoms. The k-meshes have 24 to 75 points.", "The magnons are from linear spin-wave theory without anisotropy.", "The Curie–Weiss temperature is much rougher than an ordering temperature, and can have the wrong sign where couplings compete.", "A coupling's neighbours are the number of such pairs that an atom of its first site has, on average.", "With the same couplings, quantum spins S would have mean-field and Curie–Weiss temperatures (S + 1)/S times as large as these classical ones.", "With a U the couplings and magnons may still be too strong. Classical spins order too low, which can hide that in the temperature.", "The remaining notes are on the crystal's structure and ground state.", "r²SCAN+U can choose the wrong magnetic order, or give one to a crystal that really has none.", "A U can give moments to a compound with one d electron that really has none, as it does the metal SrVO₃, and VO₂, whose ions really pair."], "structure": {"cell": {"a": 4.574, "c": 9.017}, "sites": [["Ga", "2a", 0, 0, 0], ["Nb", "2a", 0, 0, 0.3384], ["V", "2a", 0, 0, 0.6692], ["O", "4c", 0.194, 0.194, 0.8304], ["O", "4c", 0.1981, 0.1981, 0.4992], ["O", "4c", 0.2065, 0.2065, 0.1662]], "relaxed_in": "r²SCAN+U (U = 1 eV on V)", "starting_structure": "a calculated one from the Alexandria database"}, "values": {"neel_temperature_K": 10, "mean_field_temperature_K": 15, "curie_weiss_temperature_K": -10, "model_keeps_the_order": true, "magnon_bandwidth_meV": 8.1, "fastest_magnon_speed_km_per_s": 5.3, "slowest_magnon_speed_km_per_s": 2.2, "mean_spins_with_what_they_induce_μB": {"V": 1.0}, "chief_couplings": [{"pair": "V–V", "distance_Å": 4.57, "neighbours": 4, "spins": "opposed", "J_meV": 0.12}, {"pair": "V–V", "distance_Å": 5.55, "neighbours": 4, "spins": "opposed", "J_meV": -0.93}, {"pair": "V–V", "distance_Å": 5.55, "neighbours": 4, "spins": "parallel", "J_meV": 0.17}, {"pair": "V–V", "distance_Å": 6.47, "neighbours": 2, "spins": "parallel", "J_meV": -0.04}, {"pair": "V–V", "distance_Å": 9.02, "neighbours": 2, "spins": "opposed", "J_meV": -0.03}]}, "ground_state": {"method": "r²SCAN+U", "program": "dft", "energy_above_hull_meV_per_atom": 31, "magnetic_order": "antiferromagnetic"}, "notes_on_the_results": {"notes": ["They are fitted to E = −Σ J e·e over pairs of unit vectors, so a positive J favours parallel spins. There are 5 couplings, out to 9.0 Å, which take in those of longer bonds. The fit has no separate term for 3 bonds within that reach. The fit misses the energies by 0.00 meV per spin, where those energies span 4.4 meV per spin.", "All of one atom's couplings add up to: V +3.89 meV. In such a sum each counts as positive where it favours this order. In the model, parallel spins lie 3.3 meV per spin above this order, with the structure held.", "In the model this order is stable against every small turn, so no spiral, canting or other order lies lower."]}, "run_times": {"this_property": ["r²SCAN+U single point, 9 runs (spin-polarised): from 21 s (18 atoms, 75 k-points) to 81 s (36 atoms, 36 k-points) on 4 vCPUs (AMD EPYC), summing to 7.4 min.", "r²SCAN+U single point, 5 runs (36 atoms, spin-polarised): from 24 s to 28 s (both of those: 24 k-points) on 16 vCPUs (AMD EPYC), summing to 2.1 min.", "UppASD, classical Heisenberg Monte Carlo temperature scan with the model's ground state and spin waves (4 spins and 32 couplings per cell, supercells of some thousands of spins): 30 s on 16 vCPUs (AMD EPYC).", "Together these used 71 vCPU-minutes."]}}